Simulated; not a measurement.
{"formula": "Ra4PoI5", "space_group": "Immm", "property": "electric field gradients and quadrupole couplings", "method": {"name": "r²SCAN+rVV10", "program": "dft", "known_error": "In our tests on 74 crystals, 83 quadrupole couplings of various elements lay typically 10% from the measured ones, and within 25% four times in five, though small ones can be far off."}, "notes": ["The gradients are for atoms at rest. Vzz is the tensor's principal value of largest size. A coupling is the size of eQVzz/h, for the isotope's tabulated quadrupole moment Q (Stone, IAEA, INDC(NDS)-0833, 2021). A site's number counts its element's sites in the structure's order.", "Spin–orbit coupling is left out, which can move the gradients at and beside Po and I. In our tests it moved some heavy elements' by next to nothing, and Bi's in Bi₂Se₃ by over half.", "The remaining notes are on the crystal's structure and ground state.", "Nearly all the compounds of Po and Ra from which the hull is built are copies of like elements' compounds, so a missing competing phase is likelier than usual."], "caution": "Some of these results are doubtful; see the notes after them.", "structure": {"cell": {"a": 5.404, "b": 9.319, "c": 20.389}, "sites": [["Ra", "4g", 0, 0.2492, 0], ["Ra", "4i", 0, 0, 0.3169], ["Po", "2c", 0.5, 0.5, 0], ["I", "2b", 0, 0.5, 0.5], ["I", "8l", 0, 0.2401, 0.1727]], "relaxed_in": "r²SCAN+rVV10", "starting_structure": "a guess, made by putting other elements into another crystal's structure, with its cell estimated from like compounds, by learned potentials and a fit to DFT's volumes"}, "values": {"sites": {"Ra1": {"Vzz_1e21_V_per_m2": -7.13, "asymmetry": 0.5}, "Ra2": {"Vzz_1e21_V_per_m2": -0.31, "asymmetry": 0.79}, "Po": {"Vzz_1e21_V_per_m2": 17.2, "asymmetry": 0.75}, "I1": {"Vzz_1e21_V_per_m2": 8.67, "asymmetry": 0.91, "Vzz_axis": "along a", "isotope": "127I", "quadrupole_coupling_size_MHz": 144, "highest_NQR_line_MHz": 38.7}, "I2": {"Vzz_1e21_V_per_m2": 4.26, "asymmetry": 0.68, "Vzz_axis": "at 55° to its shortest bond (to Ra)", "isotope": "127I", "quadrupole_coupling_size_MHz": 70.8, "highest_NQR_line_MHz": 19.7}}}, "ground_state": {"method": "r²SCAN+rVV10", "program": "dft", "energy_above_hull_meV_per_atom": 89, "magnetic_order": "none"}, "notes_on_the_results": {"notes": ["By Löwdin's projections, I1's p orbital along the axis of Vzz holds 1.72 electrons, and the two across it 1.80 each on average; I2's p orbital along the axis of Vzz holds 1.76 electrons, and the two across it 1.79 each on average. These counts move charge from anions to cations, so they compare only between sites with like neighbours, and to about 0.03 electron. In our tests an imbalance of under 0.2 electron followed the gradient poorly.", "At Ra1, Ra2 and Po, a coarser mesh of k-points may change the gradient by up to a quarter, or by 0.04 × 10²¹ V/m² where it is small.", "We haven't compared a gradient at Ra1, Ra2 and Po with measurement, so the known error doesn't cover it.", "Where the asymmetry is near 1, Vzz's sign and axis say little.", "The remaining notes are on the crystal's structure and ground state.", "The crystal's relaxation began in space group C2/m with 10 atoms in the primitive cell, and ended within 0.03 Å of the higher symmetry of space group Immm."]}, "run_times": {"this_property": ["r²SCAN+rVV10 single point with electric field gradients, 2 runs (10 atoms): 71 s (384 k-points) and 3.5 min (800 k-points) on 16 vCPUs (Intel Xeon).", "r²SCAN+rVV10 single point (10 atoms, 200 k-points): 28 s on 16 vCPUs (AMD EPYC).", "Together these used 83 vCPU-minutes."]}}